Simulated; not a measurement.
{"formula": "NaLaUS4", "space_group": "Imma", "property": "band gap", "method": {"name": "HSE06, without phonons or spin–orbit coupling", "program": "dft", "known_error": "We have no test on such magnets, and in our tests on four magnetic dioxides of actinides HSE06 missed the measured gap by 0.3 eV on average."}, "notes": ["HSE06 with spin–orbit coupling isn't set up here for magnets.", "Spin–orbit coupling, which is left out, splits a partly filled f shell, and may change this gap markedly.", "The remaining notes are on the crystal's structure and ground state.", "A partly filled 5f shell has several states in r²SCAN, and a calculation can end in one that is up to 0.1 eV per atom above the lowest, with another gap and another ranking of the magnetic orders.", "The ground state's moments on uranium are the spins alone, without the orbital moments that spin–orbit coupling brings. The real moments on uranium, and their order, may be quite different, or they may vanish.", "r²SCAN puts the filled 5f levels of uranium too high and the empty ones too low, so the real gap may be much wider than r²SCAN's.", "r²SCAN+rVV10 can choose the wrong magnetic order, or give one to a crystal that really has none."], "caution": "Some of these results are doubtful; see the notes after them.", "structure": {"cell": {"a": 8.196, "b": 8.403, "c": 11.815}, "sites": [["Na", "4e", 0, 0.25, 0.6229], ["La", "4a", 0, 0, 0], ["U", "4c", 0.25, 0.25, 0.25], ["S", "8h", 0, 0.0339, 0.2441], ["S", "8i", 0.2365, 0.25, 0.0224]], "relaxed_in": "r²SCAN+rVV10", "starting_structure": "a calculated one from the Alexandria database"}, "values": {"band_gap_eV": 2.36, "gap_type": "direct", "valence_top_at": "Γ", "conduction_bottom_at": "Γ", "least_direct_gap_eV": 2.36, "band_gap_with_spin_orbit_eV": null}, "ground_state": {"method": "r²SCAN+rVV10", "program": "dft", "energy_above_hull_meV_per_atom": 127, "band_gap_eV": 0.09, "band_gap_with_spin_orbit_eV": 0.0, "magnetic_order": "ferromagnetic", "kind_of_order_is_decided_in_this_method": false}, "notes_on_the_results": {"notes": ["Both edges belong to the majority spin.", "HSE06's state is the lower of two that were found with the d or f orbitals filled differently, by 6 meV per atom.", "The remaining notes are on the crystal's structure and ground state.", "The magnetic order is undecided, since the lowest states are too close to rank with confidence.", "The gap depends on the order: in r²SCAN+rVV10 and on the same k-points, another state, with opposed spins and no net moment, has a gap of 0.28 eV."]}, "run_times": {"this_property": ["HSE06 single point with band energies, 2 runs (14 atoms, 16 k-points, bands at 4 k-points, spin-polarised): 2.6 to 3.2 min each on 16 vCPUs (AMD EPYC).", "PBEsol+U single point, 2 runs (14 atoms, 2×2×2 k-mesh, spin-polarised): 7 to 14 s each on 4 vCPUs (AMD EPYC).", "PBEsol+U search for the lowest filling of the orbitals (14 atoms, 2×2×2 k-mesh, spin-polarised, light settings): 29 s on 4 vCPUs (AMD EPYC).", "Together these used 97 vCPU-minutes."]}}